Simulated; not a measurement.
{"formula": "BaAl4Se7", "space_group": "Pc", "property": "relaxed structure and ground state", "method": {"name": "r²SCAN", "program": "ABINIT 10.8.3", "in_general": "The crystal is relaxed with density functional theory in ABINIT, a plane-wave PAW code, using r²SCAN, a meta-GGA functional, with spin. DFT starts from a learned potential's guess (PET-MAD or PET-OMat) where that lies near the starting structure, and from the starting structure too where the guess goes far. A few collinear magnetic orders are tried wherever a moment survives, and the relaxation keeps the starting symmetry unless such an order lowers it. All this is at 0 K, for perfectly ordered crystals, without zero-point energy, spin–orbit coupling, a Hubbard U or long-range dispersion forces. ABINIT's PAW files are the JTH set, which was made with PBE."}, "values": {"volume_Å3_per_atom": 26.78, "density_g_per_cm3": 4.12, "formation_energy_eV_per_atom": -1.294, "band_gap_eV": 2.93, "least_direct_gap_eV": 2.93, "magnetic_order": "none"}, "structure": {"cell": {"a": 7.688, "b": 6.576, "c": 14.838, "beta": 121.02}, "sites": [["Ba", "2a", 0, 0.1378, 0], ["Al", "2a", 0.0746, 0.3516, 0.3184], ["Al", "2a", 0.331, 0.1286, 0.8228], ["Al", "2a", 0.5568, 0.3444, 0.3043], ["Al", "2a", 0.564, 0.4808, 0.0431], ["Se", "2a", 0.0067, 0.0066, 0.2707], ["Se", "2a", 0.2382, 0.4042, 0.5007], ["Se", "2a", 0.2411, 0.4709, 0.7404], ["Se", "2a", 0.4691, 0.0192, 0.2274], ["Se", "2a", 0.5601, 0.131, 0.0059], ["Se", "2a", 0.7455, 0.476, 0.7372], ["Se", "2a", 0.7744, 0.3603, 0.4885]], "relaxed_in": "r²SCAN", "starting_structure": "a measured one from the Crystallography Open Database", "before_relaxation": {"space_group": "Pc", "cell": {"a": 7.556, "b": 6.452, "c": 14.574, "beta": 121.23}, "sites": [["Ba", "2a", 0, 0.1407, 0], ["Al", "2a", 0.0733, 0.3463, 0.3164], ["Al", "2a", 0.3305, 0.1349, 0.8208], ["Al", "2a", 0.5577, 0.3379, 0.304], ["Al", "2a", 0.5623, 0.4901, 0.0431], ["Se", "2a", 0.0007, 0.0005, 0.2641], ["Se", "2a", 0.236, 0.3924, 0.5004], ["Se", "2a", 0.2373, 0.4784, 0.7371], ["Se", "2a", 0.472, 0.0114, 0.2268], ["Se", "2a", 0.5533, 0.1367, 0.0043], ["Se", "2a", 0.7458, 0.474, 0.7389], ["Se", "2a", 0.775, 0.353, 0.4914]]}}, "measured": ["Measured at 93 K: a = 7.556 Å, b = 6.452 Å, c = 14.574 Å and β = 121.23° (Mei et al., Dalton Transactions, 2011; COD 7015593). The relaxed volume is 5.8% larger. In the measured cell, the relaxed fractional coordinates put every atom within 0.08 Å of its measured place."], "notes_on_the_results": {"notes": ["Relaxed BaAl₄Se₇: space group Pc, 24 atoms in the primitive cell, 26.78 Å³ per atom, 4.12 g/cm³", "Neighbours: Ba has 11 Se at 3.43 to 4.13 Å [1 more Se at 4.26 Å]. Al1, Al2, Al3 and Al4 have 4 Se at 2.35 to 2.49 Å [AlSe₄ tetrahedron, angles 99 to 125°]. Se1, Se2 and Se4 have 2 Al at 2.35 to 2.37 Å (101 to 103° apart) and 2 Ba (1 at 3.52 to 3.56 and 1 at 4.00 to 4.13 Å). Se3 and Se6 have 3 Al at 2.42 to 2.49 Å and 1 Ba at 4.00 to 4.01 Å. Se5 has 2 Al at 2.36 Å (101° apart) and 1 Ba at 3.43 Å. Se7 has 2 Al at 2.36 and 2.39 Å (102° apart) and 2 Ba at 3.67 and 3.69 Å. The shortest Al–Al distance is 3.64 Å.", "Formation energy: −1.294 eV per atom, from bcc Ba (space group Im-3m), fcc Al (space group Fm-3m) and trigonal Se (space group P3_121).", "Magnetism: no moments survive from a start with parallel spins.", "Band gap (r²SCAN): 2.93 eV, direct, at the zone-boundary point k = (0, 0.5, 0). Here k is in the reciprocal axes of the conventional cell."]}, "run_times": {"this_calculation": ["The learned potential PET-MAD, first guess at the structure, which DFT may not use (24 atoms): 9 s on 4 vCPUs (AMD EPYC).", "ABINIT, r²SCAN single point, 2 runs (24 atoms): 6.1 min (8 k-points, spin-polarised, light settings) and 7.4 min (36 k-points) on 16 vCPUs (AMD EPYC).", "The learned potential PET-OMat, finite-difference Hessian to precondition DFT's relaxation (24 atoms): 10 s on 4 vCPUs (Intel Xeon).", "ABINIT, r²SCAN relaxation (24 atoms, 8 k-points, 4 steps): 25 min on 16 vCPUs (AMD EPYC).", "ABINIT, r²SCAN single point with band energies (24 atoms, 18 k-points, bands at 83 k-points): 14 min on 16 vCPUs (AMD EPYC).", "Together these used 14 vCPU-hours."]}}